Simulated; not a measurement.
{"formula": "CuFeS2", "space_group": "I-42d", "property": "electronic permittivity and Born charges", "method": {"name": "HSE06 perturbation theory, with the ions held, on the structure from r²SCAN, in its magnetic order and averaged over that order's domains", "program": "dft", "known_error": "In our tests of HSE06 on 15 magnetic insulators, beside four in which it gave no value or didn't finish, the electronic permittivity was typically 6% from the measured one, and no crystal's mean error was much over 10%, except in two compounds of Eu, whose values were 20 and 51% too high."}, "notes": ["The indices and the reflectance, at normal incidence, hold well below the gap and above the vibrations, and the polarisability is by Clausius and Mossotti's relation. A single permittivity is a mean over directions, and the single index and the reflectance follow from the mean electronic permittivity. The principal indices are listed lowest first, and the birefringence is their spread.", "Tensors have x along a and y in the plane of a and b, and a Born tensor is that of the atom at its site's listed position, with a row for each direction of the field.", "The structure's stability wasn't tested in HSE06.", "The remaining notes are on the crystal's structure and ground state.", "r²SCAN's large moments can open a gap in a chalcogenide or pnictide of Fe, Co or Ni that is really a metal, as FeSe is, though a real gap may also be over twice as wide.", "r²SCAN can choose the wrong magnetic order, or give one to a crystal that really has none."], "caution": "Some of these results are doubtful; see the notes after them.", "structure": {"cell": {"a": 5.262, "c": 10.398}, "sites": [["Cu", "4a", 0, 0, 0], ["Fe", "4b", 0, 0, 0.5], ["S", "8d", 0.2548, 0.25, 0.125]], "relaxed_in": "r²SCAN", "starting_structure": "a measured one from the Crystallography Open Database"}, "values": {"electronic_permittivity": 10.2, "refractive_index": 3.19, "principal_refractive_indices": [3.18, 3.189, 3.189], "birefringence": 0.009, "reflectance_below_the_gap": 0.273, "electronic_polarisability_Å3_per_formula_unit": 12.9, "electronic_permittivity_tensor": [[10.2, 0, 0], [0, 10.2, 0], [0, 0, 10.1]], "born_charges_e": [{"site": "Cu", "mean": 0.68, "tensor": [[0.73, -0.11, 0], [0.11, 0.73, 0], [0, 0, 0.58]]}, {"site": "Fe", "mean": 2.95, "tensor": [[2.86, -0.1, 0], [0.1, 2.86, 0], [0, 0, 3.14]]}, {"site": "S", "mean": -1.82, "tensor": [[-1.66, 0, 0], [0, -1.93, 1.18], [0, 1.09, -1.86]]}]}, "ground_state": {"method": "r²SCAN", "program": "dft", "energy_above_hull_meV_per_atom": 0, "magnetic_order": "antiferromagnetic"}, "notes_on_the_results": {"notes": ["Where the gap without exact exchange is narrow or closed, as it is here, HSE06's electronic permittivity can be far off."]}, "run_times": {"this_property": ["HSE06 single point (8 atoms, 4×4×4 k-mesh, spin-polarised): 42 s on 16 vCPUs (AMD EPYC).", "HSE06 DFPT permittivity and Born charges with their ground state (8 atoms, 4×4×4 k-mesh, 4×4×4 k-mesh for the field's response in a reduced basis, 8×8×8 k-mesh for the sum of the electric susceptibility, 3×3×3 k-mesh for the exact exchange in that response, spin-polarised): 28 min on 32 vCPUs (AMD EPYC).", "Together these used 15 vCPU-hours."]}}